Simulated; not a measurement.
{"material": "amorphous SiO₂/largely crystalline HfO₂ with an oxide layer of 75% Al and 25% Ga", "family": "dipole layers between amorphous silica and largely crystalline hafnia", "design": {"dopant": "Ga", "codopant": "Al", "share": 75}, "added_cations_1e14_per_cm2": {"Al": 5.44, "Ga": 1.81}, "method": "Learned potentials made this structure. NEP89 quenched the two films, and PET-MAD relaxed them, and then, with every mass set to 25 u, melted the middle of the stack at 5000 K, held it at 3200 K for 4.5 ps, cooled it to 1400 K in 9 ps and then to 100 K, and relaxed it. r²SCAN at 500 eV (PAW, Γ point, dipole correction) then relaxed it for up to 12 steps, towards 0.12 eV/Å. Atoms tagged 0 stayed where the potentials put them, and those tagged 2 moved as one body. The undoped stacks' and crystalline oxides' values were calculated beforehand in the DFT code, with the same PAW files. A threshold shift is the vacuum step of a blank, which is the same stack with a layer of HfO₂, less this stack's.", "check_against_measurements": "This method missed its check: for six elements, differences between mean shifts were 0.32 V off, where 0.25 was allowed and predicting no change gives 0.44. That supports a large change's direction, and not its size. The other quantities are unchecked. Measured with Al alone, in other stacks: +40 mV for each 10¹⁴/cm² (Suarez-Segovia et al., IEEE Electron Device Letters), and +0.12 V for 0.56 nm of its oxide (Zheng et al., IEEE Transactions on Electron Devices, 2022). No measured shift was compared for Ga.", "limits": "There is no silicon channel, gate metal or fixed charge, and the layer was put at the interface by hand. The potentials have no explicit long-range electrostatics. PET-MAD's energies favour large dipoles more than r²SCAN's do, so it probably exaggerates differences between layers. The slab's free faces can set its gap. The melt's height is fixed by an assumed volume for each oxide, which the added thickness mostly repeats.", "note": "This is one small glass. Its step scatters from glass to glass by 0.6 to 1.2 V, depending on the layer, so only the mean of many is a prediction. A state's shares are as the DFT code divides it among the atoms, and another division would give other shares.", "zero_of_the_shifts": "The blank only adds HfO₂ to HfO₂, which should shift nothing, yet its vacuum step lies 0.26 ± 0.05 V from that of the stack with no layer, for an unknown cause. So the zero of these shifts is unsure by about that much, and those from the blank were mostly more negative than the measured ones.", "threshold_shift_of_all_cells_V": {"mean": 0.193, "standard_error": 0.076, "cells": 128, "mean_from_the_stack_with_no_layer": 0.458}, "r2SCAN": {"vacuum_step_hafnia_less_silica_eV": -1.425, "slab_gap_eV": 4.259, "highest_filled_state_shares": {"O": 0.93, "Si": 0.0, "Hf": 0.04, "Ga": 0.01, "Al": 0.01}, "lowest_empty_state_shares": {"O": 0.46, "Si": 0.01, "Hf": 0.36, "Ga": 0.15, "Al": 0.01}, "threshold_shift_V": -0.201, "largest_force_left_eV_per_angstrom": 0.12, "dopants": {"Al": {"effective_coordination_number": 4.27, "oxygen_bond_angstrom": 1.798, "share_of_its_oxygens_on_Si": 0.44, "share_of_its_oxygens_on_Hf": 0.64}, "Ga": {"effective_coordination_number": 4.18, "oxygen_bond_angstrom": 1.895, "share_of_its_oxygens_on_Si": 0.44, "share_of_its_oxygens_on_Hf": 0.56}}, "Si_O_Si_bridges": 40, "oxygens_on_one_Si": 16, "O_O_bonds": 0}, "structure_from_the_learned_potentials": {"cell_angstrom": [10.5, 10.5, 29.0], "elements": "O Si O O O O O O O O O O O Si Si Si O O Si Si O O O O Si Si O Si Si O Si O Si O O O O Si O Si Si O O O Si O O O O O Si O O O O O O O Si O Si O Si O O Si Si Si Si O O O O Hf O O O Hf O O O Hf O O Hf O O Hf Hf O O Hf O O O O Hf O O O O Hf Hf O Hf O Hf Hf O Hf O O O Hf O O Hf O O Hf O O O Hf Hf O Hf O O O O Hf Hf O O Hf O O O O O Hf O O Ga O Al O O Al Al O O O O Al Ga O O Al O O O Al", "tags": "10011000111011110011001000001110011011000111110101101001111000011100110012112122211122112221111112212122222121121222112122112111221221122111222111111111111111111111", "positions_angstrom": [[6.56, 1.162, 12.473], [8.002, 7.991, 6.334], [7.133, 3.147, 7.705], [7.879, 6.555, 9.763], [1.601, 6.536, 10.981], [8.863, 3.274, 5.797], [6.727, 7.056, 5.947], [1.797, 2.548, 8.784], [9.295, 8.049, 12.994], [9.338, 4.404, 14.25], [2.661, 7.747, 13.202], [3.029, 1.208, 6.87], [9.487, 0.158, 12.298], [5.723, 10.164, 12.332], [8.681, 3.394, 13.2], [9.5, 10.243, 16.109], [7.755, 9.486, 5.672], [6.931, 1.698, 5.448], [4.435, 4.63, 11.536], [2.139, 7.922, 11.647], [6.109, 5.636, 8.08], [7.339, 0.576, 7.808], [0.569, 4.299, 9.938], [2.779, 5.827, 8.686], [5.842, 5.8, 6.493], [6.678, 1.872, 8.575], [9.803, 2.257, 8.253], [6.895, 0.259, 6.25], [4.56, 8.993, 9.813], [4.66, 5.043, 15.494], [3.315, 4.242, 15.92], [10.271, 7.116, 8.465], [10.006, 3.238, 6.934], [7.511, 7.823, 16.051], [3.056, 4.357, 10.745], [5.298, 10.439, 6.252], [5.592, 5.36, 10.634], [6.461, 2.58, 11.589], [10.113, 4.796, 7.38], [2.876, 5.554, 7.086], [8.895, 7.682, 9.123], [7.012, 2.158, 10.126], [4.964, 3.086, 11.704], [5.471, 9.989, 10.75], [9.813, 8.987, 11.831], [7.377, 3.7, 12.312], [8.03, 8.326, 7.918], [3.272, 8.546, 10.671], [1.516, 6.285, 6.501], [7.01, 6.396, 14.043], [0.134, 1.468, 12.196], [4.183, 9.732, 8.417], [4.427, 10.026, 13.194], [0.881, 2.665, 6.285], [4.234, 6.1, 6.362], [9.215, 8.729, 10.334], [0.924, 9.0, 11.698], [9.752, 2.827, 12.158], [1.94, 5.254, 10.028], [3.01, 3.944, 6.892], [10.464, 6.344, 7.041], [6.355, 4.455, 5.678], [4.367, 0.51, 7.455], [3.197, 2.766, 15.336], [0.526, 1.508, 10.623], [6.275, 6.315, 9.532], [2.219, 2.569, 7.204], [7.271, 3.165, 6.092], [0.401, 2.689, 9.503], [5.489, 7.725, 9.506], [9.401, 7.14, 6.035], [5.075, 1.674, 8.358], [5.506, 9.282, 18.131], [9.188, 10.06, 23.124], [3.948, 7.199, 19.681], [0.583, 7.094, 19.911], [5.688, 8.596, 21.731], [9.318, 5.86, 19.262], [2.188, 0.819, 21.544], [2.189, 3.344, 21.732], [7.439, 0.853, 23.5], [7.352, 8.383, 18.048], [8.323, 2.103, 14.197], [9.219, 2.446, 17.993], [7.437, 7.478, 22.02], [3.936, 6.104, 23.492], [9.246, 7.564, 18.235], [1.785, 1.361, 15.44], [2.189, 10.061, 23.125], [3.939, 8.912, 23.552], [9.186, 0.814, 21.541], [5.756, 0.423, 19.459], [3.819, 1.989, 19.758], [6.064, 6.695, 17.726], [7.526, 9.891, 19.637], [7.341, 7.186, 19.872], [7.156, 3.059, 18.186], [3.938, 0.854, 23.496], [2.188, 8.594, 21.733], [3.832, 4.721, 19.962], [5.689, 6.07, 21.539], [2.189, 5.769, 19.443], [3.938, 2.229, 22.025], [9.188, 3.339, 21.736], [5.688, 4.813, 23.121], [7.435, 3.664, 23.551], [3.937, 7.48, 22.022], [6.481, 5.918, 15.823], [7.437, 8.912, 23.547], [5.771, 5.77, 19.469], [2.988, 4.229, 17.547], [0.44, 3.661, 23.551], [9.556, 5.25, 17.06], [5.689, 10.062, 23.124], [9.19, 8.591, 21.733], [0.436, 6.102, 23.501], [9.119, 0.665, 19.392], [1.652, 6.646, 17.613], [9.192, 6.063, 21.54], [2.163, 0.489, 19.419], [2.182, 6.068, 21.542], [3.939, 3.663, 23.55], [0.59, 4.509, 19.158], [0.618, 8.391, 18.066], [0.438, 7.474, 22.026], [0.141, 9.124, 16.286], [9.261, 3.277, 15.913], [1.793, 1.564, 17.734], [0.439, 8.91, 23.552], [7.438, 6.105, 23.492], [0.287, 9.94, 19.374], [2.188, 4.812, 23.124], [7.437, 2.226, 22.026], [5.491, 4.129, 18.267], [2.247, 5.367, 15.223], [0.439, 2.226, 22.025], [5.688, 3.346, 21.73], [7.441, 1.934, 19.925], [7.664, 4.701, 19.38], [0.451, 1.924, 19.881], [5.691, 0.82, 21.543], [9.188, 4.811, 23.124], [0.436, 0.851, 23.496], [2.456, 9.258, 18.172], [0.823, 5.383, 16.518], [8.516, 9.972, 14.863], [3.994, 8.716, 18.789], [3.952, 10.022, 19.974], [4.121, 5.43, 12.859], [8.041, 0.438, 13.486], [3.993, 3.419, 18.782], [0.716, 3.477, 16.487], [10.191, 1.209, 15.857], [1.117, 1.419, 13.439], [5.897, 1.575, 17.866], [0.561, 2.858, 18.293], [7.856, 8.025, 14.167], [7.397, 4.008, 16.339], [4.352, 7.661, 15.062], [3.575, 6.34, 14.219], [7.012, 9.427, 13.015], [2.647, 10.186, 15.243], [8.634, 10.234, 17.496], [3.546, 9.027, 14.32]]}, "structure_after_r2SCAN": {"cell_angstrom": [10.5, 10.5, 29.0], "elements": "O Si O O O O O O O O O O O Si Si Si O O Si Si O O O O Si Si O Si Si O Si O Si O O O O Si O Si Si O O O Si O O O O O Si O O O O O O O Si O Si O Si O O Si Si Si Si O O O O Hf O O O Hf O O O Hf O O Hf O O Hf Hf O O Hf O O O O Hf O O O O Hf Hf O Hf O Hf Hf O Hf O O O Hf O O Hf O O Hf O O O Hf Hf O Hf O O O O Hf Hf O O Hf O O O O O Hf O O Ga O Al O O Al Al O O O O Al Ga O O Al O O O Al", "tags": "10011000111011110011001000001110011011000111110101101001111000011100110012112122211122112221111112212122222121121222112122112111221221122111222111111111111111111111", "positions_angstrom": [[6.527, 1.135, 12.456], [8.002, 7.991, 6.334], [7.133, 3.147, 7.705], [7.887, 6.556, 9.773], [1.595, 6.502, 10.971], [8.863, 3.274, 5.797], [6.727, 7.056, 5.947], [1.797, 2.548, 8.784], [9.336, 7.999, 12.927], [9.398, 4.352, 14.114], [2.654, 7.713, 13.169], [3.029, 1.208, 6.87], [9.495, 0.12, 12.221], [5.718, 10.13, 12.278], [8.714, 3.371, 13.061], [9.493, 10.148, 15.943], [7.755, 9.486, 5.672], [6.931, 1.698, 5.448], [4.434, 4.598, 11.472], [2.144, 7.888, 11.615], [6.109, 5.636, 8.08], [7.339, 0.576, 7.808], [0.56, 4.278, 9.937], [2.779, 5.827, 8.686], [5.842, 5.8, 6.493], [6.678, 1.872, 8.575], [9.803, 2.257, 8.253], [6.895, 0.259, 6.25], [4.562, 8.976, 9.792], [4.652, 4.969, 15.346], [3.313, 4.156, 15.756], [10.271, 7.116, 8.465], [10.006, 3.238, 6.934], [7.519, 7.722, 15.877], [3.056, 4.316, 10.692], [5.298, 10.439, 6.252], [5.61, 5.312, 10.592], [6.434, 2.553, 11.57], [10.113, 4.796, 7.38], [2.876, 5.554, 7.086], [8.895, 7.682, 9.123], [7.014, 2.128, 10.124], [4.938, 3.051, 11.685], [5.433, 10.016, 10.704], [9.842, 8.963, 11.783], [7.363, 3.681, 12.257], [8.03, 8.326, 7.918], [3.285, 8.495, 10.645], [1.516, 6.285, 6.501], [6.99, 6.329, 13.861], [0.13, 1.424, 12.093], [4.183, 9.732, 8.417], [4.457, 9.936, 13.173], [0.881, 2.665, 6.285], [4.234, 6.1, 6.362], [9.228, 8.748, 10.296], [0.95, 8.987, 11.652], [9.739, 2.782, 11.986], [1.933, 5.228, 10.01], [3.01, 3.944, 6.892], [10.464, 6.344, 7.041], [6.355, 4.455, 5.678], [4.367, 0.51, 7.455], [3.229, 2.679, 15.175], [0.548, 1.423, 10.537], [6.288, 6.308, 9.527], [2.219, 2.569, 7.204], [7.271, 3.165, 6.092], [0.395, 2.67, 9.49], [5.51, 7.72, 9.511], [9.401, 7.14, 6.035], [5.075, 1.674, 8.358], [5.491, 9.175, 17.931], [9.172, 9.936, 22.918], [3.931, 7.088, 19.452], [0.573, 6.981, 19.706], [5.671, 8.473, 21.525], [9.307, 5.738, 19.066], [2.172, 0.696, 21.338], [2.172, 3.221, 21.527], [7.422, 0.73, 23.294], [7.34, 8.276, 17.872], [8.389, 2.053, 14.038], [9.207, 2.349, 17.809], [7.421, 7.354, 21.815], [3.92, 5.98, 23.286], [9.228, 7.438, 18.045], [1.788, 1.306, 15.311], [2.172, 9.938, 22.92], [3.923, 8.788, 23.346], [9.17, 0.69, 21.336], [5.737, 0.308, 19.255], [3.802, 1.877, 19.566], [6.074, 6.582, 17.535], [7.507, 9.774, 19.451], [7.324, 7.071, 19.679], [7.134, 2.957, 17.995], [3.922, 0.73, 23.29], [2.172, 8.471, 21.528], [3.813, 4.603, 19.786], [5.672, 5.947, 21.333], [2.188, 5.664, 19.239], [3.922, 2.105, 21.819], [9.172, 3.216, 21.53], [5.672, 4.69, 22.915], [7.419, 3.54, 23.345], [3.92, 7.356, 21.817], [6.488, 5.823, 15.641], [7.421, 8.788, 23.342], [5.756, 5.66, 19.272], [2.976, 4.143, 17.378], [0.423, 3.537, 23.345], [9.542, 5.126, 16.896], [5.673, 9.939, 22.918], [9.173, 8.467, 21.527], [0.419, 5.978, 23.295], [9.101, 0.555, 19.2], [1.62, 6.545, 17.404], [9.175, 5.94, 21.334], [2.15, 0.367, 19.228], [2.166, 5.944, 21.336], [3.922, 3.54, 23.345], [0.586, 4.396, 18.974], [0.586, 8.288, 17.868], [0.421, 7.351, 21.82], [0.108, 9.0, 16.079], [9.26, 3.176, 15.75], [1.794, 1.485, 17.56], [0.422, 8.787, 23.346], [7.421, 5.981, 23.286], [0.269, 9.832, 19.178], [2.171, 4.688, 22.918], [7.42, 2.103, 21.82], [5.471, 4.018, 18.087], [2.241, 5.267, 15.054], [0.422, 2.102, 21.819], [5.672, 3.222, 21.524], [7.419, 1.819, 19.72], [7.647, 4.59, 19.187], [0.434, 1.81, 19.682], [5.674, 0.696, 21.338], [9.172, 4.688, 22.919], [0.42, 0.728, 23.29], [2.428, 9.147, 17.984], [0.795, 5.289, 16.314], [8.459, 9.922, 14.737], [3.975, 8.609, 18.571], [3.936, 9.9, 19.771], [4.125, 5.435, 12.766], [8.038, 0.393, 13.367], [3.975, 3.311, 18.603], [0.721, 3.377, 16.301], [10.196, 1.104, 15.718], [1.112, 1.402, 13.333], [5.866, 1.475, 17.677], [0.545, 2.758, 18.114], [7.845, 7.958, 14.016], [7.385, 3.895, 16.146], [4.345, 7.585, 15.022], [3.566, 6.288, 14.144], [7.035, 9.367, 12.846], [2.648, 10.126, 15.185], [8.634, 10.126, 17.332], [3.551, 8.96, 14.289]]}, "run_times": ["melt and quench of 2 cells with the learned potential PET-MAD, 64 runs (164 atoms): 2,020 to 6,448 s each on 4 vCPUs (AMD EPYC, Intel Xeon).", "r²SCAN relaxation, 128 runs (164 atoms): 102 to 666 s each on 16 vCPUs (AMD EPYC, Intel Xeon).", "HSE06 single point, 4 runs (164 atoms): 408 to 1,128 s each on 16 vCPUs (AMD EPYC, Intel Xeon)."]}